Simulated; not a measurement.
{"formula": "Cu3NbSe3S", "space_group": "R3m", "property": "Pockels effect", "method": {"name": "r²SCAN perturbation theory for χ⁽²⁾, the Raman tensors, the Born charges and the vibrations at Γ, in a clamped cell at 0 K and at low optical frequency", "program": "The DFT code, with our own scripts for combining those by Veithen, Gonze and Ghosez's formula", "known_error": "In our tests on ten bulk crystals with gaps over 1.5 eV in r²SCAN, a main entry was typically 16% from the measured one and 0.6 to 1.3 times it, but three or four times off against films of AlN and GaN, and other entries were rougher."}, "notes": ["r is in Voigt's notation, with x along a and z along c. Symmetry gives the entries that aren't listed, and all change sign in the inverted crystal.", "Each largest value is over all polarisations of the light and directions of the field. The field's sense, which isn't given, is the one that makes r positive, and its parts' signs follow that.", "A field E changes the refractive index n by −n³rE/2.", "Copper's filled 3d levels lie too high in r²SCAN, which often makes the gap far too narrow, so the electrons' response may be several times too large.", "The remaining notes are on the crystal's structure and ground state.", "r²SCAN puts Cu's and Ag's filled d levels too high, so such a compound's gap is typically 0.6 to 1.1 eV too narrow, and can close."], "structure": {"cell": {"a": 7.883, "c": 9.884}, "sites": [["Cu", "9b", 0.1635, 0.8365, 0], ["Nb", "3a", 0, 0, 0.1702], ["Se", "9b", 0.1693, 0.8307, 0.2502], ["S", "3a", 0, 0, 0.9359]], "relaxed_in": "r²SCAN", "starting_structure": "a calculated one from the Open Quantum Materials Database"}, "values": {"largest_r_pm_per_V": 0.96, "largest_n3r_pm_per_V": 17.0, "largest_n3r_over_the_permittivity_along_the_field_pm_per_V": 2.41, "of_the_largest_r": {"light_polarised": "at θ = 73° from z and φ = −30° from x", "field": "at θ = 81° from z and φ = −30° from x", "electrons_part_pm_per_V": 1.07, "ions_part_pm_per_V": -0.11, "clamped_permittivity_along_the_field": 7.06, "vibrations_that_give_most": [{"frequency_cm-1": 150, "part_pm_per_V": -0.07, "kinetic_energy": "60% on Se and 31% on Cu"}, {"frequency_cm-1": 322, "part_pm_per_V": 0.05, "kinetic_energy": "56% on Nb and 37% on Se"}, {"frequency_cm-1": 130, "part_pm_per_V": -0.05, "kinetic_energy": "71% on Cu and 19% on Nb"}]}, "r_pm_per_V": {"r33": 0.92, "r22": -0.83, "r51": -0.34, "r13": -0.25}, "electrons_parts_pm_per_V": {"r33": 1.06, "r22": -0.92, "r51": -0.37, "r13": -0.36}, "ions_parts_pm_per_V": {"r33": -0.13, "r22": 0.09, "r51": 0.03, "r13": 0.11}, "refractive_indices_for_light_polarised": {"across c": 2.608, "along c": 2.581}}, "ground_state": {"method": "r²SCAN", "program": "dft", "energy_above_hull_meV_per_atom": 0, "magnetic_order": "none"}, "notes_on_the_results": {"notes": ["The electrons' response keeps r²SCAN's own gap, which is about 1.6 eV on its k-mesh, though a mesh can miss the band edges. The cell is clamped, as above its acoustic resonances, so the part that a piezoelectric strain adds is left out.", "The product n³r is largest for about the same light and field as r.", "The ratio of n³r to the clamped permittivity along the field is largest for about the same light and field as r."]}, "run_times": {"this_property": ["r²SCAN DFPT Raman tensors and χ⁽²⁾ with their ground state (8 atoms, 4×4×4 k-mesh, 6×6×6 k-mesh for the density and further k-points of its own for the field's response): 95 s on 16 vCPUs (Intel Xeon).", "r²SCAN DFPT Γ-point phonons, permittivity and Born charges with their ground state (8 atoms, 108 k-points, further k-points of its own for the field's response): 30 s on 16 vCPUs (AMD EPYC).", "Together these used 33 vCPU-minutes."]}}